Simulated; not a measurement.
{"property": "adsorption energy", "adsorbate": "SiCl4", "adsorbate_name": "silicon tetrachloride", "adsorbate_formula": "Cl4Si", "surface": "bare monoclinic HfO₂(-111)", "series": ["Adsorption of the chlorosilanes on bare monoclinic HfO₂(-111), changing the number of Cl", "Adsorption of the methylchlorosilanes on bare monoclinic HfO₂(-111), changing the number of Cl", "Adsorption of the compounds SiX4 on bare monoclinic HfO₂(-111), changing the ligands", "Adsorption of the compounds MCl4 on bare monoclinic HfO₂(-111), changing the central atom M", "Adsorption of SiCl4 on bare oxides, changing the oxide", "Adsorption of SiCl4 on bare HfO₂, changing its form and face", "Adsorption of SiCl4 on monoclinic HfO₂(-111), changing how the surface is ended"], "definition": "The energy of the slab with one adsorbate, less those of the relaxed clean slab and the free adsorbate, so that a negative one means binding. It has no zero-point, thermal or spin–orbit term.", "method": "Plane-wave PAW DFT, with a dipole correction and Gaussian smearing of 0.01 eV, extrapolated to none. r²SCAN+rVV10 relaxed the slabs at a cutoff of 570 eV with the Γ point. rev-vdW-DF2, RPBE-D3, HSE06-D3 and ωB97M-V are self-consistent single points on those structures, at 510 eV (570 for ωB97M-V). D3 is the dftd3 library's, with zero damping for RPBE and Becke–Johnson damping for HSE06. The free adsorbate is in a box, at Γ. The DFT code's cutoffs are the middle of a smooth edge, and its single points have its search for lower electronic states. The slab's runs have no spin, and that with the adsorbate was tested for a magnetic state.", "slab": "The slab was cut from the bulk crystal, with 3 trilayers, of which the lowest is held. Its back is bare and relaxed. Its cell has 72 O and 36 Hf, and one adsorbate on one side, which is 0.76 per nm².", "search": "The learned potential PET-MAD with D3 and another learned potential proposed poses from 208 starts and 48 further moves. DFT took a few steps in 12 trials, and went on to relax 4. The search was for the whole molecule, and didn't look for its reactions, whose products may lie much lower. Starts were put in contact, so a barrier may lie between the gas and a structure here.", "known_errors": "Against 25 measured energies of small molecules on bare MgO, TiO₂ and ZnO, r²SCAN+rVV10 passed our check. It missed them by 0.12 eV on average (20% of their mean), always binding too strongly, and changes between like cases by 0.08 eV (23%). The other methods' errors in the energies were 9% in rev-vdW-DF2, 17% in RPBE-D3, 24% in HSE06-D3 and 19% in ωB97M-V. None of those adsorbates had Cl or Si, so this case counts as unchecked. In 76 adsorptions of molecules on silicon and, less often, its oxide and nitride, mostly weak ones, the mean differences from our values corrected to CCSD(T) were 8% (0.05 eV) for r²SCAN+rVV10, 10% for rev-vdW-DF2, 12% for ωB97M-V, 15% for RPBE-D3 and 17% for HSE06-D3. In 70 random cases, two searches that were at least as thorough as this one differed by over 0.05 eV in five (by up to 1.2 eV, or about 50%), and in a sixth only one of them found a minimum with the molecule whole. So a lower structure is missed in a few per cent or more. In 25 cases, 1.3 to 2 times the area moved the energy by 0.02 eV on average (1%), and 0.19 at most. In 27 cases on nine crystalline faces, a slab half as thick again moved it by 0.01 eV on average (1%) and 0.08 at most, but on rutile TiO₂(110) the thickness moved it by up to 0.3 eV (12%).", "adsorption_energy_eV": {"r²SCAN+rVV10": -1.8, "rev-vdW-DF2": -1.46, "RPBE-D3": -1.17, "HSE06-D3": -2.06, "ωB97M-V": -1.92}, "agreement": "The 5 functionals agree on the sign. They span 0.89 eV, or 49% of r²SCAN+rVV10's value.", "lower_product_from_another_start": {"about": "So in r²SCAN+rVV10 the whole adsorbate is at best metastable. The barrier to this wasn't calculated and may be high, and other products may lie lower.", "binding": "It is split into Cl3Si (bonded to the surface's Hf and O) and Cl (bonded to the surface's Hf). Within the adsorbate 1 Si–Cl bond opened.", "energy_from_the_same_zero_eV": {"r²SCAN+rVV10": -2.96, "rev-vdW-DF2": -2.49, "RPBE-D3": -2.16, "HSE06-D3": -3.13, "ωB97M-V": -3.15}}, "log10_of_the_desorption_rate_per_s": {"about": "Only an estimate, which takes the binding energy for the barrier. Its prefactor of 1e16 per second is assumed, and could be off by two or three powers of ten. Each 0.1 eV of error in the energy is about another, and r²SCAN+rVV10 mostly binds too strongly, so the true rate is probably higher, and may lie outside the range. A reaction may come first.", "150 °C": {"r²SCAN+rVV10": -5, "range_over_the_functionals": [-9, 2]}, "300 °C": {"r²SCAN+rVV10": 0, "range_over_the_functionals": [-2, 6]}}, "in_r²SCAN+rVV10": {"geometry": {"about": "A bond here is a distance within 0.4 Å of the sum of two covalent radii, or 0.3 Å with H.", "binding": "2 of its Cl are each bonded to 1 Hf of the surface; its Si is bonded to 1 O of the surface.", "bonds_to_the_surface": {"adsorbate Cl (which had bonds to 1 Si) to surface Hf (which had bonds to 6 O)": {"ang": [2.66, 2.83], "bond_index_ICOBI": [0.4, 0.3]}, "adsorbate Si (which had bonds to 4 Cl) to surface O (which had bonds to 2 Hf)": {"ang": [1.68], "bond_index_ICOBI": [0.66]}}, "height_of_its_lowest_Cl_over_the_outermost_O_ang": 1.26, "its_most_changed_bonds_free_and_adsorbed_ang": {"Si–Cl": [[2.022, 2.213], [2.022, 2.201], [2.022, 2.116], [2.022, 2.11]]}, "largest_move_in_the_slab_but_for_H_ang": {"O": 0.2}, "shortest_distance_to_its_periodic_images_ang": 8.52}, "parts_of_the_energy_eV": {"straining_the_slab": 1.03, "straining_the_adsorbate": 2.34, "joining_the_two_in_those_shapes": -5.17}, "rVV10's_term_within_the_whole_eV": -0.53, "bader_charges_e": {"net_on_the_adsorbate's_atoms": 0.05, "at_its_closest_bonds_before_and_after": {"adsorbate Si (which had bonds to 4 Cl)": [3.03, 3.04], "surface O (which had bonds to 2 Hf)": [-1.25, -1.51], "adsorbate Cl (which had bonds to 1 Si)": [-0.76, -0.73], "surface Hf (which had bonds to 6 O)": [2.69, 2.72]}}, "dipole_of_the_free_adsorbate_debye": 0.0, "shift_of_the_vacuum_level_on_adsorption_eV": 0.82, "vibrations": {"about": "Harmonic and unscaled. The slab is fixed but for atoms bonded to the adsorbate (unless 6.5 or more times as heavy as their partner), so some modes are partly the slab's. The zero-point change is with all of it fixed. The adsorbed list has only modes with over 12% of their kinetic energy on the adsorbate, so it may lack the Si–O stretching against the surface, in which mostly the slab's lighter atom moves. Modes against the surface are rough, and those under 100 cm⁻¹ aren't listed.", "free_per_cm": [614, 611, 611, 416, 218, 218, 218, 145, 145], "adsorbed_per_cm": [826, 544, 494, 482, 418, 380, 306, 276, 253, 249, 191, 187, 166, 160, 150, 125], "change_of_zero_point_energy_on_adsorption_eV": 0.02}, "other_relaxed_structures": [{"binding": "3 of its Cl are each bonded to 1 Hf of the surface; its Si is bonded to 1 O of the surface.", "closest_bonds": ["adsorbate Cl (which had bonds to 1 Si) to surface Hf (which had bonds to 6 O), 2.67 Å", "adsorbate Cl (which had bonds to 1 Si) to surface Hf (which had bonds to 6 O), 2.69 Å"], "energy_from_the_same_zero_eV": -1.47}], "structure": {"about": "In Å, from the slab's nearest atom, with z along the outward normal.", "cell_ang": [[11.87, 0.0, 0.0], [-4.945, 11.033, 0.0], [0.0, 0.0, 30.0]], "adsorbate": ["Si 0.21 0.24 1.65", "Cl 1.55 1.95 1.22", "Cl -1.89 0.89 1.70", "Cl 0.84 -1.75 1.94", "Cl 0.39 0.67 3.71"], "nearest_atoms_of_the_slab": ["O 0.00 0.00 0.00", "Hf -1.74 0.88 -0.95", "Hf 1.55 3.00 -1.40", "O 3.56 2.63 -0.74", "O -2.81 2.76 -0.54", "O -0.43 2.46 -1.15", "O -2.83 -1.08 -0.64", "O 2.84 -0.96 -0.54", "O 1.98 1.03 -1.99", "O -0.22 -2.50 -1.21", "Hf 1.04 -0.93 -1.59", "Hf 4.04 0.59 -1.21", "O 0.43 4.78 -1.09"]}}, "orbital_levels_from_the_vacuum_eV": {"about": "A thin slab's edges differ from a thick crystal's, and may be those of either face. An empty level within 1.2 eV of the vacuum is left out.", "r²SCAN+rVV10": {"clean_slab_over_the_whole_zone": {"highest_filled": -6.84, "lowest_empty": -2.36}, "free_adsorbate": {"highest_filled": -8.47, "lowest_empty": -1.39}, "clean_slab_on_the_mesh": {"highest_filled": -6.86, "lowest_empty": -2.3}, "with_the_adsorbate_on_the_mesh": {"highest_filled": -7.63, "lowest_empty": -3.14, "shares_of_those_on_the_adsorbate": [0.89, 0.03]}}, "HSE06": {"clean_slab_over_the_whole_zone": {"highest_filled": -7.52, "lowest_empty": -1.91}, "free_adsorbate": {"highest_filled": -9.15, "lowest_empty": -1.26}, "with_the_adsorbate_on_the_mesh": {"highest_filled": -8.28, "lowest_empty": -2.74, "shares_of_those_on_the_adsorbate": [0.91, 0.19]}}}, "runs_below": "They are those on the slab with its adsorbate, and any that ran out of memory. The references' had like inputs, and are left out with their warnings. The first steps were stopped after six on purpose, which the DFT code can call a failure.", "run_times": ["relaxations with a learned potential, and not DFT (113 atoms): 15 s on one shared H100.", "search for poses with the learned potential PET-MAD-S 1.6.0 and D3 (113 atoms): 948 s on 16 vCPUs (AMD EPYC).", "r²SCAN+rVV10 first steps from several poses in the DFT code, 4 runs (113 atoms): 310 to 608 s each on 8 vCPUs (AMD EPYC).", "r²SCAN+rVV10 relaxation, 2 runs (113 atoms): 168 to 219 s each on 8 vCPUs (AMD EPYC).", "r²SCAN+rVV10 forces at displaced structures, for vibrations, in the DFT code (113 atoms): 2,028 s on 8 vCPUs (AMD EPYC).", "run in the DFT code that needed more memory, 2 runs: 219 to 294 s each on 8 vCPUs (AMD EPYC).", "r²SCAN+rVV10 single point, 2 runs (113 atoms): 129 to 278 s each on 16 vCPUs (AMD EPYC).", "r²SCAN+rVV10 single point (113 atoms): 365 s on 8 vCPUs (AMD EPYC).", "rev-vdW-DF2 and RPBE single points, 2 runs (113 atoms): 72 to 87 s each on 8 vCPUs (AMD EPYC).", "HSE06 single point, 2 runs (113 atoms): 16 to 21 s each on one H200.", "ωB97M-V single point, 2 runs (113 atoms): 34 to 42 s each on one H200."]}